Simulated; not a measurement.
{"formula": "Ba3ScNb2O9", "space_group": "P-3m1", "property": "optical response and colour of a metal", "method": {"name": "r²SCAN", "program": "dft", "known_error": "In our tests on 21 metals, its reflectance near 633 nm missed the measured one by 4 percentage points in the median, but by 19 to 28 in copper, TiN and AuAl₂, and in an earlier test by 38 in VN."}, "notes": ["The spectrum is that of independent particles, without local fields or spin–orbit coupling. The free electrons' damping isn't calculated, but taken as 0.1 eV. The transitions between bands are smeared by 0.1 eV, and their lifetimes, which would smooth peaks and dips, are left out.", "A reflectance is a flat surface's at normal incidence, and the colour is that of its mirror reflection in daylight. They and ε are means over polarisations. The film is free-standing and has that mean ε, and the sunlight is AM1.5G. The sphere is far smaller than the wavelength, and a value for a range is a mean over photon energy.", "Correlation, which makes the electrons of a narrow d band heavier, is left out, so the real plasma energies are probably lower.", "The lowest plasmon is taken as the first energy at which ε₁ rises through zero with an ε₂ under 2, or under 5 if that zero is sharp. The strongest peak of energy loss can lie far higher."], "caution": "The crystal's structure or ground state is in some doubt; see the notes after the results.", "structure": {"cell": {"a": 5.818, "c": 7.125}, "sites": [["Ba", "1a", 0, 0, 0], ["Ba", "2d", "1/3", "2/3", 0.3354], ["Sc", "1b", 0, 0, 0.5], ["Nb", "2d", "1/3", "2/3", 0.8304], ["O", "3e", 0.5, 0, 0], ["O", "6i", 0.1709, 0.8291, 0.6731]], "relaxed_in": "r²SCAN", "starting_structure": "a calculated one from the Alexandria database"}, "values": {"unscreened_plasma_energy_of_free_electrons_eV": 2.75, "least_unscreened_plasma_energy_over_polarisations_eV": 2.67, "polarisation_of_plasmon_and_onset": "none, as they are those of the mean ε", "lowest_plasmon_eV": 1.22, "interband_onset_eV": null, "width_of_clear_window_above_plasmon_eV": 2.96, "reflectance_percent": {"450 nm": 12, "550 nm": 9, "633 nm": 6, "650 nm": 5}, "permittivity_at_633_nm": {"ε1": 2.6, "ε2": 0.28}, "interband_ε2": {"0.5 eV": 0.41, "0.75 eV": 0.1, "1 eV": 0.05, "1.25 eV": 0.37, "1.5 eV": 0.67, "2 eV": 0.14, "3 eV": 0.13, "5 eV": 4.1}, "colour_CIELAB": {"L*": 35, "a*": -5, "b*": -9, "C*": 10}, "sunlight_absorbed_by_an_opaque_piece_percent": 75, "daylight_through_a_10_nm_film_percent": 96, "width_of_hyperbolic_range_eV": 0.0, "absorption_of_a_small_sphere_in_water_um2_per_um3": {"400 to 700 nm": 1.1, "700 to 1350 nm": 17}, "mean_interband_ε2_from_800_to_2500_nm": 0.28}, "ground_state": {"method": "r²SCAN", "program": "dft", "energy_above_hull_meV_per_atom": 6, "magnetic_order": "none", "kind_of_order_is_decided_in_this_method": false}, "notes_on_the_results": {"notes": ["The free electrons' plasma energy is 2.75 eV (2.8 across c and 2.7 along c). With the transitions between bands, the lowest plasmon lies at 1.22 eV, where the mean ε₁ rises through zero and ε₂, with the free electrons' part, is 0.72. By axis, the lowest plasmons are: 1.28 eV across c and 1.12 eV along c.", "Up to 8 eV, the mean ε₂ of the transitions between bands has local peaks of 0.66 at 1.5 eV, 0.27 at 2.5 eV, 6.6 at 5.5 eV and 3.1 at 6.6 eV. It is already over 1 at 0.3 eV, the lowest energy that is looked at, so no onset is given. But it falls under 1 higher up. Counting only energies below 5 eV, it stays there longest from 0.39 eV, and that stretch ends at 4.18 eV. It stays under 1 from the plasmon up to 4.18 eV, which is a clear window of 2.96 eV.", "Between 0.5 and 5 eV, a small sphere of it in water absorbs with its most prominent peak at 0.99 eV, where its cross-section for each volume is 93 μm² per μm³ and ε is −3.5 + 0.85i for the polarisation that absorbs most. The sphere's plasmon needs ε₁ near −3.5 and a small ε₂.", "From 1.13 eV to 1.27 eV, ε₁ is negative for one polarisation and positive for another. But to count as hyperbolic it has to be larger in size than ε₂ in both, and no such range is 0.05 eV wide. Within that stretch it comes nearest at 1.21 eV, where ε is −0.61 + 0.57i across c and 0.94 + 0.98i along c.", "The remaining notes are on the crystal's structure and ground state.", "The magnetic order is undecided, since the lowest states are too close to rank with confidence.", "The ground state's Fermi level lies about 0.4 eV above a gap of about 3.0 eV, with 1 electron between them for every 15 atoms."]}, "run_times": {"this_property": ["r²SCAN single point with independent-particle optics (15 atoms, 288 k-points, 158 bands, k·p interpolation between the k-points): 99 s on 4 vCPUs (AMD EPYC)."]}}